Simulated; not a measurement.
{"formula": "ScPtAuIn", "space_group": "F-43m", "property": "plasma frequency and Fermi velocity", "method": {"name": "r²SCAN", "program": "The DFT code and BoltzTraP2 26.3.1", "known_error": "In our tests on 28 metals, its plasma frequencies missed the measured ones by 13% in the median and were mostly too high, most of all in the magnets Fe and FeSn, at 1.7 and 2.6 times the measured."}, "notes": ["BoltzTraP2 interpolated the bands from 256 irreducible k-points. The sums over the Fermi surface are at 300 K, without spin–orbit coupling. The plasma frequency is Drude's, unscreened. All electrons are taken to have one mean free path λ, which isn't calculated. Correlations that make electrons heavier are left out."], "structure": {"cell": {"a": 6.642}, "sites": [["Sc", "4a", 0, 0, 0], ["Pt", "4c", 0.25, 0.25, 0.25], ["Au", "4d", 0.75, 0.75, 0.75], ["In", "4b", 0.5, 0.5, 0.5]], "relaxed_in": "r²SCAN", "starting_structure": "a calculated one from the Open Quantum Materials Database"}, "values": {"plasma_frequency_eV": 6.48, "rms_fermi_velocity_1e5_m_per_s": 8.12, "resistivity_times_mean_free_path_1e-16_ohm_m2": 9.77}, "ground_state": {"method": "r²SCAN", "program": "dft", "energy_above_hull_meV_per_atom": 55, "magnetic_order": "none"}, "notes_on_the_results": {"notes": ["On their own k-mesh, these sums have 0.45 states per eV and atom at the Fermi level."]}, "run_times": {"this_property": ["r²SCAN single point with band energies, 5 runs (4 atoms, 9×9×9 k-mesh): from 8 s (bands at 45 k-points) to 24 s (bands at 320 k-points) on 4 vCPUs (AMD EPYC), summing to 75 s.", "BoltzTraP2, band interpolation and Boltzmann transport, 3 runs (4 atoms, 4 bands): from 11 s (45 irreducible k-points) to 12 s (256 irreducible k-points) on 4 vCPUs (AMD EPYC), summing to 35 s.", "Together these used 7.3 vCPU-minutes."]}}